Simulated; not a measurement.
{"formula": "Ni2Sb3As", "space_group": "Pm", "property": "band gap", "method": {"name": "HSE06, without phonons or spin–orbit coupling, but for the values that name the coupling", "program": "dft", "known_error": "In our tests HSE06 closed several narrow gaps, of up to 0.3 eV, and an optical one of 0.75 eV. A zero can also be false where the real crystal has a lower symmetry."}, "values": {"band_gap_eV": 0.0, "band_gap_with_spin_orbit_eV": 0.0}, "structure": {"cell": {"a": 5.061, "b": 3.808, "c": 6.193, "beta": 91.3}, "sites": [["Ni", "1a", 0, 0, 0], ["Ni", "1b", 0.4735, 0.5, 0.4818], ["Sb", "1a", 0.2005, 0, 0.6338], ["Sb", "1a", 0.7571, 0, 0.3466], ["Sb", "1b", 0.6925, 0.5, 0.8636], ["As", "1b", 0.2665, 0.5, 0.129]], "relaxed_in": "r²SCAN", "starting_structure": "a calculated one from the Open Quantum Materials Database"}, "ground_state": {"method": "r²SCAN", "program": "dft", "energy_above_hull_meV_per_atom": 21, "band_gap_eV": 0.0, "band_gap_with_spin_orbit_eV": 0.0, "magnetic_order": "none"}, "notes_on_the_results": {"notes": ["When HSE06 is made self-consistent with spin–orbit coupling, there is still no gap."]}, "run_times": {"this_property": ["HSE06 single point with band energies (6 atoms, 144 k-points, bands at 6 k-points): 31 s on 16 vCPUs (AMD EPYC).", "r²SCAN+SOC single point with band energies (6 atoms, 240 k-points, with a search for the band edges over many further k-points): 21 s on 16 vCPUs (AMD EPYC).", "HSE06+SOC single point with band energies (6 atoms, 144 k-points, bands at 3 k-points): 4.1 min on 16 vCPUs (AMD EPYC).", "Together these used 79 vCPU-minutes."]}}